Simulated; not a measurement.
{"series": "Ti(cyclo[CCHCHCHCH])(Cp)* → Ti(Cp)* + cyclo[CCHCHCHCH]* (Cp is cyclopentadienyl, C5H5), on the clean faces of conductors", "what_changes": "the face", "about": "These values are gathered from the members' own records, and the series may have further members that aren't given here. A pair of members is compared in the methods that have both. The methods disagree on it if two put it in opposite orders, each by more than any stated margin, and it's otherwise too close to tell if one is within that margin. Signs are counted likewise. A percentage is null where the mean size is within the margin. Agreement between methods doesn't show that they're right.", "quantities": [{"quantity": "the reaction's energy, in eV", "methods_and_checks": ["Plane-wave PAW DFT. rev-vdW-DF2 made the structures and vibrations, from starts that learned potentials proposed, and r²SCAN+rVV10, optB88-vdW and RPBE are single points on those structures. optB88-vdW is close kin to rev-vdW-DF2, so their agreement shows little, and RPBE has no dispersion, so it binds large fragments too weakly. A star marks what is adsorbed. Each fragment is alone in its cell on a clean face, where a film that grows is crowded and rough. Energies are electronic, with no zero-point energy unless they say so. Against 9 binding energies of H, O and small molecules on Ru, Rh and Ir, derived from measurements, the mean absolute error was 0.33 eV (29% of the mean size) in rev-vdW-DF2, 0.49 (43%) in r²SCAN+rVV10, 0.33 (29%) in optB88-vdW and 0.29 (25%) in RPBE. In rev-vdW-DF2, all of them were too strong. RPBE's error is mostly that of NH₃ and two alkanes, which it binds too weakly or not at all. In rev-vdW-DF2, 7 differences between them of over 0.2 eV (0.61 on average) were 25% off, and 100% had the right sign. So rev-vdW-DF2 missed our pass mark (0.2 eV and 25%, with differences under 50% off and 85% right in sign). Trends between faces are barely tested. No measured case had a halogen, a precursor or a large ligand, or was on Mo or a compound. In all 26 whole reactions that were checked against tabulated enthalpies (of metal halides, carbonyls and RuO₄), all four methods put the way from the gaseous precursor to the film too far uphill, by a mean 1.6 to 1.9 eV a molecule (47% to 57% of the mean size). Their spread doesn't show this error, and how it's shared among the steps is unknown."], "members": [{"member": "Al₃Ti(110)", "rev-vdW-DF2": 0.36, "r²SCAN+rVV10": 0.26, "optB88-vdW": 0.34, "RPBE": 0.13}, {"member": "C49-TiSi₂(021)", "rev-vdW-DF2": 0.23, "r²SCAN+rVV10": 0.23, "optB88-vdW": 0.37, "RPBE": 0.43}, {"member": "C54-TiSi₂(111)", "note": "cyclo[CCHCHCHCH]* moves an atom of the slab by 1.14 Å, so it doesn't simply lie on the face as that was cut.", "rev-vdW-DF2": -0.1, "r²SCAN+rVV10": 0.01, "optB88-vdW": -0.1, "RPBE": -0.14}, {"member": "C54-TiSi₂(131)", "note": "Ti(cyclo[CCHCHCHCH])(Cp)* has a ring that lies on the slab, and holds its Ti by only one carbon, so it's well on the way to splitting.", "rev-vdW-DF2": -0.05, "r²SCAN+rVV10": -0.15, "optB88-vdW": -0.04, "RPBE": -0.14}, {"member": "TiN(100)", "rev-vdW-DF2": 1.68, "r²SCAN+rVV10": 1.63, "optB88-vdW": 1.61, "RPBE": 1.51}, {"member": "TiSi(210)", "note": "Ti(cyclo[CCHCHCHCH])(Cp)* has a ring that lies on the slab, and holds its Ti by only one carbon, so it's well on the way to splitting.", "rev-vdW-DF2": 0.12, "r²SCAN+rVV10": 0.04, "optB88-vdW": 0.1, "RPBE": -0.05}, {"member": "Ti₅Si₃(0001)", "note": "Ti(cyclo[CCHCHCHCH])(Cp)* has no spin in r²SCAN+rVV10, which would make the slab a stronger magnet. Its energy includes rev-vdW-DF2's change with spin less the clean slab's, of -0.04 eV. Ti(cyclo[CCHCHCHCH])(Cp)* had the program's warning on its electronic state: changed order, unconfirmed state. Ti(cyclo[CCHCHCHCH])(Cp)* has a ring that lies on the slab, and holds its Ti by only one carbon, so it's well on the way to splitting. Ti(Cp)* has no spin in r²SCAN+rVV10, which would make the slab a stronger magnet. Its energy includes rev-vdW-DF2's change with spin less the clean slab's, of -0.05 eV. cyclo[CCHCHCHCH]* has no spin in r²SCAN+rVV10, which would make the slab a stronger magnet. Its energy includes rev-vdW-DF2's change with spin less the clean slab's, of -0.02 eV. cyclo[CCHCHCHCH]* had the program's warning on its electronic state: unconfirmed state.", "rev-vdW-DF2": 0.05, "r²SCAN+rVV10": 0.02, "optB88-vdW": 0.05, "RPBE": -0.12}], "agreement": {"margin": 0.05, "all methods but RPBE": {"on_each_member's_sign": {"agree": 3, "disagree": 0, "too_close_to_tell": 4}, "on_each_pair's_order": {"agree": 16, "disagree": 1, "too_close_to_tell": 4}}, "all methods": {"on_each_member's_sign": {"agree": 3, "disagree": 0, "too_close_to_tell": 4}, "on_each_pair's_order": {"agree": 15, "disagree": 2, "too_close_to_tell": 4}}, "r²SCAN+rVV10 against rev-vdW-DF2": {"on_each_member's_sign": {"agree": 3, "disagree": 0, "too_close_to_tell": 4}, "on_each_pair's_order": {"agree": 16, "disagree": 0, "too_close_to_tell": 5}, "mean_difference": -0.0357, "mean_absolute_difference_as_percent_of_the_mean_size": 18.1, "mean_absolute_difference_in_changes_between_members_as_percent_of_their_mean_size": 13.9}, "optB88-vdW against rev-vdW-DF2": {"on_each_member's_sign": {"agree": 5, "disagree": 0, "too_close_to_tell": 2}, "on_each_pair's_order": {"agree": 18, "disagree": 0, "too_close_to_tell": 3}, "mean_difference": 0.00571, "mean_absolute_difference_as_percent_of_the_mean_size": 10.0, "mean_absolute_difference_in_changes_between_members_as_percent_of_their_mean_size": 11.2}, "RPBE against rev-vdW-DF2": {"on_each_member's_sign": {"agree": 4, "disagree": 0, "too_close_to_tell": 3}, "on_each_pair's_order": {"agree": 17, "disagree": 1, "too_close_to_tell": 3}, "mean_difference": -0.0957, "mean_absolute_difference_as_percent_of_the_mean_size": 41.3, "mean_absolute_difference_in_changes_between_members_as_percent_of_their_mean_size": 25.7}}}, {"quantity": "the barrier, as the rise from the reactants to the highest of them, the top and the products, in eV", "methods_and_checks": ["Plane-wave PAW DFT. rev-vdW-DF2 made the structures and vibrations, from starts that learned potentials proposed, and r²SCAN+rVV10, optB88-vdW and RPBE are single points on those structures. optB88-vdW is close kin to rev-vdW-DF2, so their agreement shows little, and RPBE has no dispersion, so it binds large fragments too weakly. A star marks what is adsorbed. Each fragment is alone in its cell on a clean face, where a film that grows is crowded and rough. Energies are electronic, with no zero-point energy unless they say so. Against 15 barriers of small molecules on Ru, Rh, Ir and NiAl, derived from measurements (three are those of functionals that match molecular beams, one of them RPBE), the mean absolute error was 0.41 eV (46% of the mean size) in rev-vdW-DF2, 0.50 (55%) in r²SCAN+rVV10, 0.35 (39%) in optB88-vdW and 0.16 (18%) in RPBE. On average rev-vdW-DF2 put the 7 from the gas 0.56 eV (77%) too low, the 5 splittings on the surface 0.29 eV (31%) too low and the 3 recombinations 0.28 eV (22%) too high. In rev-vdW-DF2, 29 differences between them of over 0.2 eV (0.87 on average) were 58% off, and 86% had the right sign. So rev-vdW-DF2 missed our pass mark (0.2 eV and 25%, with differences under 50% off and 85% right in sign). RPBE met it. Trends between faces are barely tested. No measured case had a halogen, a precursor or a large ligand, or was on Mo or a silicide. In all 26 whole reactions that were checked against tabulated enthalpies (of metal halides, carbonyls and RuO₄), all four methods put the way from the gaseous precursor to the film too far uphill, by a mean 1.6 to 1.9 eV a molecule (47% to 57% of the mean size). Their spread doesn't show this error, and how it's shared among the steps is unknown."], "members": [{"member": "Al₃Ti(110)", "rev-vdW-DF2": 0.57, "r²SCAN+rVV10": 0.53, "optB88-vdW": 0.54, "RPBE": 0.47}, {"member": "C49-TiSi₂(021)", "note": "The top moves an atom of the slab by 1.26 Å, so it doesn't simply lie on the face as that was cut.", "rev-vdW-DF2": 1.17, "r²SCAN+rVV10": 1.14, "optB88-vdW": 1.07, "RPBE": 1.12}, {"member": "C54-TiSi₂(111)", "note": "cyclo[CCHCHCHCH]* moves an atom of the slab by 1.14 Å, so it doesn't simply lie on the face as that was cut.", "rev-vdW-DF2": 1.06, "r²SCAN+rVV10": 1.11, "optB88-vdW": 1.04, "RPBE": 0.83}, {"member": "C54-TiSi₂(131)", "note": "Ti(cyclo[CCHCHCHCH])(Cp)* has a ring that lies on the slab, and holds its Ti by only one carbon, so it's well on the way to splitting. On a rigid slab the saddle has no imaginary mode, so its lowest one is left out of the rates.", "rev-vdW-DF2": 0.58, "r²SCAN+rVV10": 0.6, "optB88-vdW": 0.63, "RPBE": 0.48}, {"member": "TiN(100)", "note": "The Ti–C distance is already 2.79 Å in the minimum before this saddle, which is past what counts as a bond.", "rev-vdW-DF2": 1.69, "r²SCAN+rVV10": 1.69, "optB88-vdW": 1.63, "RPBE": 1.87}, {"member": "TiSi(210)", "note": "Ti(cyclo[CCHCHCHCH])(Cp)* has a ring that lies on the slab, and holds its Ti by only one carbon, so it's well on the way to splitting.", "rev-vdW-DF2": 0.4, "r²SCAN+rVV10": 0.34, "optB88-vdW": 0.37, "RPBE": 0.33}, {"member": "Ti₅Si₃(0001)", "note": "On the lowest proposed path DFT couldn't converge this step's saddle, so the barrier is only an estimate, which may be too high or too low. Ti(cyclo[CCHCHCHCH])(Cp)* has no spin in r²SCAN+rVV10, which would make the slab a stronger magnet. Its energy includes rev-vdW-DF2's change with spin less the clean slab's, of -0.04 eV. Ti(cyclo[CCHCHCHCH])(Cp)* had the program's warning on its electronic state: changed order, unconfirmed state. Ti(cyclo[CCHCHCHCH])(Cp)* has a ring that lies on the slab, and holds its Ti by only one carbon, so it's well on the way to splitting. Ti(Cp)* has no spin in r²SCAN+rVV10, which would make the slab a stronger magnet. Its energy includes rev-vdW-DF2's change with spin less the clean slab's, of -0.05 eV. cyclo[CCHCHCHCH]* has no spin in r²SCAN+rVV10, which would make the slab a stronger magnet. Its energy includes rev-vdW-DF2's change with spin less the clean slab's, of -0.02 eV. cyclo[CCHCHCHCH]* had the program's warning on its electronic state: unconfirmed state. The top has no spin in r²SCAN+rVV10, which would make the slab a stronger magnet. Its energy includes rev-vdW-DF2's change with spin less the clean slab's, of -0.05 eV. The top had the program's warning on its electronic state: changed order, unconfirmed state. ", "r²SCAN+rVV10": 0.66, "optB88-vdW": 0.69, "RPBE": 1.0}]}]}